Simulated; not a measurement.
{"formula": "Ca6Au5As", "space_group": "Immm", "property": "Bader charges", "method": {"name": "r²SCAN, with Bader's analysis of the density", "program": "our DFT code", "known_error": "In our tests on over 100 crystals, our DFT code's and VASP's mean charges of an element differed by 0.01 e in the median, and by about 0.3 e at most, in perchlorates, where our DFT code's match a calculation with all the electrons."}, "notes": ["A Bader charge is not an oxidation state: in a salt it's usually smaller, and in an alloy it also counts how the atoms share the space.", "Our own script averages the atoms' charges, and gives any maximum of the density on a bond between two like atoms of a non-metal or metalloid to those atoms.", "Electrons between the atoms, as in an electride, count as an atom's unless the density has a maximum there.", "The values leave out spin–orbit coupling."], "structure": {"cell": {"a": 5.049, "b": 7.249, "c": 15.419}, "sites": [["Ca", "4g", 0, 0.2569, 0], ["Ca", "8l", 0, 0.2455, 0.3366], ["Au", "2b", 0, 0.5, 0.5], ["Au", "4i", 0, 0, 0.1649], ["Au", "4j", 0.5, 0, 0.3195], ["As", "2c", 0.5, 0.5, 0]], "relaxed_in": "r²SCAN", "starting_structure": "a calculated one from the Alexandria database"}, "values": {"mean_charges_e": {"Ca": 1.4, "Au": -1.33, "As": -1.75}, "mean_basin_volumes_Å3": {"Ca": 13.8, "Au": 32.9, "As": 34.8}}, "ground_state": {"method": "r²SCAN", "program": "our DFT code", "energy_above_hull_meV_per_atom": 46, "magnetic_order": "none"}, "run_times": {"this_property": ["Our DFT code, r²SCAN single point with Bader charges (12 atoms, 320 k-points): 20 s on 16 vCPUs (AMD EPYC)."]}}